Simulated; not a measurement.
{"formula": "BaMg10Al2", "space_group": "Fmmm", "property": "relaxed structure and formation energy", "method": {"name": "r²SCAN", "program": "dft", "known_error": "On alloys and other crystals with few anions or none in our tests, it missed measured formation enthalpies by 0.05 eV per atom and volumes by 1.5% on average. Its competing phases and elements may have used one too. Put on one zero, their energies agreed within 0.13 meV per atom in nine of ten, but about one magnetic run in fifty ended in another state."}, "notes": ["A learned potential took the relaxation's first steps, and DFT finished it. No distortion of lower symmetry was looked for, except any that an order of spins or orbitals brings, so the crystal may be unstable against one.", "The hull is built from a list of measured and predicted phases of these elements, in the same method. Most of those were relaxed by a learned potential and then loosely by DFT, which in a few left the potential's cell as it was.", "The states at the Fermi level are averaged over about 0.1 eV.", "A label such as Mg1 counts that element's sites, in the structure's order.", "The formation energy is relative to bcc Ba, hcp Mg and fcc Al.", "Our list of phases has no other structure of this formula, so none was compared."], "structure": {"cell": {"a": 5.849, "b": 14.572, "c": 14.575}, "sites": [["Ba", "4a", 0, 0, 0], ["Mg", "8d", 0.25, 0, 0.25], ["Mg", "16m", 0, 0.1141, 0.3928], ["Mg", "16m", 0, 0.1809, 0.1736], ["Al", "8e", 0.25, 0.25, 0]], "relaxed_in": "r²SCAN", "before_relaxation": {"source": "a calculated one from the Alexandria database", "space_group": "Fmmm", "cell": {"a": 5.824, "b": 14.662, "c": 14.677}, "sites": [["Ba", "4a", 0, 0, 0], ["Mg", "8d", 0.25, 0, 0.25], ["Mg", "16m", 0, 0.1132, 0.393], ["Mg", "16m", 0, 0.1805, 0.1744], ["Al", "8e", 0.25, 0.25, 0]]}}, "values": {"formation_energy_eV_per_atom": -0.067, "energy_above_hull_meV_per_atom": 13, "cohesive_energy_eV_per_atom": 2.09, "band_gap_eV": 0.0, "states_at_fermi_level_per_eV_per_atom": 0.4, "unenhanced_sommerfeld_coefficient_mJ_per_K2_per_mol_of_atoms": 0.94, "density_g_per_cm3": 2.32, "volume_Å3_per_atom": 23.89, "magnetic_order": "none", "dimensions_of_bonding": 3, "is_polar": false, "nearest_neighbours_Å": {"Mg–Al": 2.92, "Mg–Mg": 2.92, "Ba–Mg": 3.65}, "neighbours": {"Ba": "16 Mg (4 at 3.65, 8 at 3.71 and 4 at 3.93 Å) and 4 Al at 3.93 Å", "Mg1": "10 Mg (2 at 2.92, 4 at 3.04 and 4 at 3.21 Å) and 2 Ba at 3.93 Å [icosahedron]", "Mg2": "2 Al at 2.92 Å, 8 Mg at 3.04 to 3.34 Å and 2 Ba at 3.71 Å [distorted icosahedron]", "Mg3": "11 Mg at 3.00 to 3.68 Å, 2 Al at 3.09 Å and 1 Ba at 3.65 Å", "Al": "8 Mg (4 at 2.92 and 4 at 3.09 Å), 2 Al at 2.92 Å and 2 Ba at 3.93 Å [icosahedron]"}, "lowest_mixture_of_other_formulas": [{"formula": "BaMg11", "space_group": "I4_1/amd", "share_of_atoms": 0.462, "formation_energy_eV_per_atom": -0.057, "structure_is_from": "Alexandria"}, {"formula": "Mg", "share_of_atoms": 0.346}, {"formula": "BaAl4", "space_group": "I4/mmm", "share_of_atoms": 0.192, "formation_energy_eV_per_atom": -0.28, "structure_is_from": "the Materials Project"}], "energy_above_that_mixture_meV_per_atom": 13}, "notes_on_the_results": {"notes": ["The relaxed crystal is itself among the listed phases, one from Alexandria.", "No moments survive from a start with parallel spins."]}, "run_times": {"relaxation_and_ground_state": ["The learned potential PET-MAD, first guess at the structure, which DFT may not use (13 atoms): 11 s on 4 vCPUs (Intel Xeon).", "r²SCAN single point, 3 runs (13 atoms): from 11 s (108 k-points, light settings) to 21 s (108 k-points, spin-polarised, light settings) on 4 vCPUs (AMD EPYC), summing to 48 s.", "r²SCAN single point (13 atoms, 320 k-points): 9 s on 16 vCPUs (AMD EPYC).", "r²SCAN relaxation, 2 runs (13 atoms, 4 steps): 10 s (160 k-points) and 16 s (320 k-points) on 16 vCPUs (AMD EPYC).", "r²SCAN single point with band energies (13 atoms, 160 k-points, bands at 136 k-points): 14 s on 16 vCPUs (AMD EPYC).", "Together these used 17 vCPU-minutes."]}}